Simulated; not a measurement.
{"title": "Os dissolved in RuAl", "series": ["Guests in RuAl, on the Al site", "Guests in RuAl, on the Ru site", "Os in intermetallic compounds, on a host atom's site"], "method": "Plane-wave PAW DFT in our DFT code, in a neutral periodic cell of the ideal crystal, of fixed size, at 0 K, with no zero-point energy or spin–orbit coupling. The learned potentials PET-MAD-S 1.6 and PET-OMat-S 1.0 proposed starting structures, and give none of the values. r²SCAN relaxed them with quicker settings: a 2×2×2 k-mesh, a smearing of 0.2 eV, coarser grids, larger cores for a host's late metals, and plane waves that fade out around 390 eV. r²SCAN's energies are single points at those structures, on a 5×5×5 mesh (interpolated from a coarser one) with that cutoff at 570 eV and a search for lower electronic and magnetic states, and are extrapolated from a smearing of 0.1 eV to none. PBEsol, RPBE and optB86b-vdW gave single points on the coarse mesh, with spin only where r²SCAN has moments and with those structures stretched to each one's own lattice, and take r²SCAN's correction for the mesh.", "definitions": "A solution energy is that of putting one guest atom in the crystal, and is positive where that costs energy. The guest comes from hexagonal close-packed Os. A removed host atom goes to a reservoir at either of two limits. Each is where the host meets that pure element (hexagonal close-packed Ru; face-centred cubic Al) or, if that comes first, where the other element's vacancies cost nothing. Each method has its own limits, which are named as in r²SCAN. These are outer bounds, which ignore antisites, the host's other compounds and any that the guest would form. A relaxation volume is by how much the defect would swell a free crystal, from the cell's pressure. The strain energy is roughly what that swelling would take off the solution energy, and hasn't been taken off. A route's highest saddle includes the making of any vacancy, and so is its activation energy in equilibrium, along its easiest direction. Routes and sites that aren't listed aren't compared, and may be lower.", "known_errors": "These solution energies haven't been checked against measurements. In compounds, activation energies were on average 51% off the measured ones, and 9 of 10 were too high. That misses our mark for the values. In tests, a final mesh 1.6 times as dense moved 9 solution energies by 0.03 eV on average (0.9% of their size, and 0.06 eV at most). Cells of twice the size moved 15 solution energies by 0.05 eV on average (1.4% of their size, and 0.19 eV at most). VASP in our DFT code's place moved 9 solution energies by 0.01 eV on average (0.3% of their size, and 0.03 eV at most).", "doubts": ["Some of these results are doubtful; see the notes after them."], "host": {"name": "RuAl", "structure": "CsCl type", "space_group": "Pm-3m (221)", "r²SCAN lattice constants, Å": [2.983, 2.983, 2.983], "r²SCAN bulk modulus, GPa": 220, "supercell": "108 sites, at least 12.66 Å from their images", "formation energy, eV per atom": {"r²SCAN": -0.71, "PBEsol": -0.63, "RPBE": -0.63, "optB86b-vdW": -0.63}, "r²SCAN mean Bader charges, e": {"Ru": -2.12, "Al": 2.12}, "r²SCAN chemical potentials, in eV from the pure elements'": {"Ru-rich": {"Ru": 0.0, "Al": -1.42}, "Al-rich": {"Ru": -1.42, "Al": 0.0}}}, "sites": {"on the Ru site": {"solution energy, eV": {"against pure Ru": {"r²SCAN": 0.54, "PBEsol": 0.56, "RPBE": 0.55, "optB86b-vdW": 0.53}, "Ru-rich": {"r²SCAN": 0.54, "PBEsol": 0.56, "RPBE": 0.55, "optB86b-vdW": 0.53}, "Al-rich": {"r²SCAN": -0.88, "PBEsol": -0.7, "RPBE": -0.72, "optB86b-vdW": -0.73}}, "agreement": "r²SCAN, PBEsol, RPBE and optB86b-vdW put its value against pure Ru from 0.53 to 0.56 eV, a spread of 6% of r²SCAN's value.", "in r²SCAN": {"guest's nearest atoms' distances, Å": {"Al": [2.6, 2.6, 2.6, 2.6, 2.6, 2.6, 2.6, 2.6], "Ru": [2.97, 2.97, 2.97, 2.97, 2.97, 2.98]}, "guest's Bader charge, e": -2.65, "guest's Bader volume, Å³": 24.5, "guest's moment, μB": 0.0, "relaxation volume, Å³": 0.4, "those distances in the perfect crystal, Å": {"Al": [2.58, 2.58, 2.58, 2.58, 2.58, 2.58, 2.58, 2.58], "Ru": [2.98, 2.98, 2.98, 2.98, 2.98, 2.98]}, "guest's distance from the site, Å": 0.0, "largest move of a host atom, Å": 0.01, "strain energy of the fixed cell, eV": 0.0, "atoms around the guest (x y z from it, Å)": "Al -1.50 1.50 -1.50; Al 1.50 1.50 1.50; Al 1.50 -1.50 -1.50; Al -1.50 1.50 1.50; Al 1.50 1.50 -1.50; Al -1.50 -1.50 -1.50; Al 1.50 -1.50 1.50; Al -1.50 -1.50 1.50; Ru 0.00 0.00 -2.97; Ru 0.00 2.97 0.00; Ru 0.00 0.00 2.97; Ru 2.97 0.00 0.00; Ru -2.97 0.00 0.00; Ru 0.00 -2.98 0.00"}}, "on the Al site": {"solution energy, eV": {"against pure Al": {"r²SCAN": 2.07, "PBEsol": 2.11, "RPBE": 2.02, "optB86b-vdW": 2.1}, "Ru-rich": {"r²SCAN": 0.65, "PBEsol": 0.86, "RPBE": 0.75, "optB86b-vdW": 0.85}, "Al-rich": {"r²SCAN": 2.07, "PBEsol": 2.11, "RPBE": 2.02, "optB86b-vdW": 2.1}}, "agreement": "r²SCAN, PBEsol, RPBE and optB86b-vdW put its value against pure Al from 2.02 to 2.11 eV, a spread of 4% of r²SCAN's value.", "in r²SCAN": {"guest's nearest atoms' distances, Å": {"Ru": [2.59, 2.59, 2.59, 2.59, 2.59, 2.59, 2.59, 2.59], "Al": [3.0, 3.0, 3.0, 3.0, 3.0, 3.0]}, "guest's Bader charge, e": -0.22, "guest's Bader volume, Å³": 15.7, "guest's moment, μB": 0.91, "relaxation volume, Å³": 2.5, "those distances in the perfect crystal, Å": {"Ru": [2.58, 2.58, 2.58, 2.58, 2.58, 2.58, 2.58, 2.58], "Al": [2.98, 2.98, 2.98, 2.98, 2.98, 2.98]}, "guest's distance from the site, Å": 0.0, "largest move of a host atom, Å": 0.03, "strain energy of the fixed cell, eV": 0.0, "atoms around the guest (x y z from it, Å)": "Ru -1.49 -1.49 -1.50; Ru -1.49 1.49 -1.50; Ru 1.49 -1.49 -1.50; Ru -1.49 1.49 1.50; Ru 1.49 -1.49 1.50; Ru 1.49 1.49 -1.50; Ru -1.49 -1.49 1.50; Ru 1.49 1.49 1.50; Al 0.00 -3.00 0.00; Al -3.00 0.00 0.00; Al 3.00 0.00 0.00; Al 0.00 3.00 0.00; Al 0.00 0.00 -3.00; Al 0.00 0.00 3.00"}}}, "compared": {"Ru-rich": {"lowest of these sites": {"r²SCAN": "Ru site", "PBEsol": "Ru site", "RPBE": "Ru site", "optB86b-vdW": "Ru site"}, "each route's highest saddle over the guest on its lowest site, eV": {"by Ru vacancies": {"r²SCAN": 4.26, "PBEsol": 4.44, "RPBE": 4.01, "optB86b-vdW": 4.16}, "by Al vacancies": {"PBEsol": 6.64, "RPBE": 5.88, "optB86b-vdW": 6.29}}, "lowest of these routes": {"r²SCAN": "by Ru vacancies", "PBEsol": "by Ru vacancies", "RPBE": "by Ru vacancies", "optB86b-vdW": "by Ru vacancies"}}, "Al-rich": {"lowest of these sites": {"r²SCAN": "Ru site", "PBEsol": "Ru site", "RPBE": "Ru site", "optB86b-vdW": "Ru site"}, "each route's highest saddle over the guest on its lowest site, eV": {"by Ru vacancies": {"r²SCAN": 2.83, "PBEsol": 3.19, "RPBE": 2.74, "optB86b-vdW": 2.91}, "by Al vacancies": {"r²SCAN": 10.46, "PBEsol": 10.41, "RPBE": 9.69, "optB86b-vdW": 10.07}}, "lowest of these routes": {"r²SCAN": "by Ru vacancies", "PBEsol": "by Ru vacancies", "RPBE": "by Ru vacancies", "optB86b-vdW": "by Ru vacancies"}}}, "notes_on_the_results": {"doubts": ["The route by Al vacancies has doubts, which its own record lists."]}, "run_times": ["r²SCAN relaxation of the perfect supercell, in our DFT code (108 atoms): 33 s on 16 vCPUs (AMD EPYC).", "r²SCAN single points at the full cutoff, on the fine mesh with a search for lower electronic states, and on the coarse mesh, in our DFT code (108 atoms): 1,801 s on 16 vCPUs (AMD EPYC).", "single points in PBEsol, RPBE, optB86b-vdW, in our DFT code (108 atoms): 215 s on 8 vCPUs (Intel Xeon).", "relaxations of a reference crystal or molecule in each functional, in our DFT code, 8 runs (1 to 2 atoms): 6 to 22 s each on 8 vCPUs (AMD EPYC, Intel Xeon).", "a search for single sites' forms with the learned potential PET-MAD-S 1.6, which only proposes structures, 2 runs (108 atoms): 45 to 74 s each on 4 vCPUs (AMD EPYC, Intel Xeon).", "r²SCAN relaxations of one site, in our DFT code, 2 runs (108 atoms): 97 to 203 s each on 8 vCPUs (AMD EPYC 9755).", "r²SCAN single points at the full cutoff, on the fine mesh with a search for lower electronic states, and on the coarse mesh, in our DFT code, 2 runs (108 atoms): 33 to 56 s each on one H100.", "single points in PBEsol, RPBE, optB86b-vdW, in our DFT code, 2 runs (108 atoms): 18 to 31 s each on one H100."]}